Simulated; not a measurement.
{"formula": "YScO3", "space_group": "Ibca", "property": "surface energy and band edges", "of": {"face": "(0 1 1)", "terminations": ["O, with YO at 0.18 Å beneath it as cut", "Y2Sc2O6, with O at 1.43 Å beneath it as cut"]}, "method": {"name": "r²SCAN on a slab, with HSE06 for the band edges that are marked so", "program": "dft", "known_error": "In our tests on ten faces, ionisation energies were on average 0.4 eV off in HSE06 and 0.8 in r²SCAN, and up to 1.1 and 1.7 too low (MgO), and seven faces' affinities 0.3 and 0.4 eV off on average, and up to 0.9 and 1.2; the surface energy is untested."}, "notes": ["The band edges are the crystal's own, and leave out the face's states in the gap, which either side may hold.", "The cut breaks 8.1 Sc–O (2.10 to 2.21 Å) and 8.1 Y–O (2.20 to 2.29 Å) bonds per nm², for the two new faces together.", "The slab's two sides differ, so its energy and stress are their means, and any pair of numbers is in the order of the terminations.", "The slab is bare and stoichiometric. A learned potential (PET-OMat) chose its cut and starting positions, from which r²SCAN relaxed it, with its middle held. A reconstruction may have been missed.", "The remaining notes are on the crystal's structure and ground state.", "The gap in r²SCAN is typically 20 to 30% too narrow, by our tests."], "caution": "Some of these results are doubtful; see the notes after them.", "structure": {"cell": {"a": 10.187, "b": 10.213, "c": 10.293}, "sites": [["Y", "8d", 0.25, 0.0322, 0], ["Y", "8e", 0, 0.25, 0.0361], ["Sc", "8b", 0.25, 0.25, 0.25], ["Sc", "8c", 0.4626, 0, 0.25], ["O", "16f", 0.1098, 0.1505, 0.8744], ["O", "16f", 0.1163, 0.1082, 0.1616], ["O", "16f", 0.1577, 0.1224, 0.6182]], "relaxed_in": "r²SCAN", "starting_structure": "an ordered model of a disordered alloy, made by putting other elements into a structure from the Materials Project or the Crystallography Open Database and relaxing it with the learned potential PET-OMat", "slab": {"atoms": 120, "thickness_A": 21.7, "surface_cell": {"a": 8.86, "b": 8.86, "gamma": 109.8}}}, "values": {"mean_surface_energy_J_per_m2": 1.32, "ionisation_energy_eV": [5.5, 5.22], "electron_affinity_eV": [0.96, 0.68], "ionisation_energy_hse06_eV": [6.18, 5.9], "electron_affinity_hse06_eV": [0.57, 0.28], "filled_surface_states_above_valence_top_eV": 0.28, "empty_surface_states_below_conduction_bottom_eV": 0.62, "mean_tensile_surface_stress_averaged_over_directions_N_per_m": 0.5, "outer_atoms_move_out_from_slab_middle_A": [{"O": -0.06}, {"Y": {"least": -0.16, "greatest": -0.03}, "O": {"least": -0.28, "greatest": 0.06}, "Sc": -0.26}]}, "ground_state": {"method": "r²SCAN", "program": "dft", "energy_above_hull_meV_per_atom": 38, "magnetic_order": "none"}, "notes_on_the_results": {"notes": ["The lowest of the face's empty states lies only 1.30 eV under the lower of the two vacuum levels. If it's on that side, it may reach well outside the face.", "The remaining notes are on the crystal's structure and ground state.", "Another structure of this formula, one from the Materials Project in space group Pnma, lies 23 meV per atom below the crystal."]}, "run_times": {"this_property": ["The learned potential PET-OMat, first guess at the structure, which DFT may not use (40 atoms): 9 s on 4 vCPUs (Intel Xeon).", "The learned potential PET-OMat, screening and relaxations of candidate slabs, 4 runs: from 70 s (at most 128 atoms, 1 face) to 5.5 min (at most 200 atoms, 4 faces) on 16 vCPUs, summing to 12 min.", "r²SCAN relaxation in a fixed cell (160 atoms, 4 k-points, cell with vacuum, 6 steps): 8 s on one H100 GPU.", "r²SCAN relaxation in a fixed cell, 5 runs (4 k-points, cell with vacuum): from 33 s (80 atoms, 6 steps) to 3.9 min (240 atoms, 4 steps) on 16 vCPUs (AMD EPYC), summing to 7.0 min.", "r²SCAN single point (160 atoms, 4 k-points, cell with vacuum): 5 s on one H100 GPU.", "r²SCAN single point, 3 runs (40 atoms, 36 k-points): 26 to 82 s each on 4 vCPUs, summing to 2.2 min.", "r²SCAN single point, 10 runs (cell with vacuum): from 21 s (80 atoms, 4 k-points) to 2.6 min (240 atoms, 4 k-points) on 16 vCPUs (AMD EPYC), summing to 11 min.", "r²SCAN single point with band energies, 3 runs (cell with vacuum): from 3.4 min (120 atoms, 9 k-points, bands at 20 k-points) to 6.4 min (240 atoms, 4 k-points, bands at 14 k-points) on 16 vCPUs (AMD EPYC), summing to 13 min.", "r²SCAN single point with band energies (40 atoms, 16 k-points, bands at 1 k-point): 17 s on 4 vCPUs (AMD EPYC).", "HSE06 single point with band energies (40 atoms, 16 k-points, bands at 2 k-points): 53 s on 16 vCPUs (AMD EPYC).", "HSE06 single point (160 atoms, 1 k-point, cell with vacuum): 31 min on 32 vCPUs (Intel Xeon).", "HSE06 single point, 2 runs (80 atoms, 4 k-points, cell with vacuum): 45 min each on 16 vCPUs (AMD EPYC).", "Together these used 52 vCPU-hours and 13 s of an H100.", "These runs were for 3 cuts of its faces together."]}}